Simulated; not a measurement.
{"formula": "VO(SeO4)", "space_group": "C2/c", "property": "lattice thermal conductivity", "of": {"temperature_K": 300}, "method": {"name": "harmonic phonons by finite displacements in r²SCAN", "program": "Our DFT code for the forces and phonopy 4.13 for the interpolation, with our own scripts for the force constants and sums", "known_error": "In our tests of r²SCAN, 11 of 136 crystals with a measured structure had an imaginary mode, and in 7 crystals whose lowest mode was at 20i to 73i cm⁻¹, VASP's lay within 9 cm⁻¹ of it."}, "notes": ["The remaining notes are on the crystal's structure and ground state.", "r²SCAN can choose the wrong magnetic order, or give one to a crystal that really has none."], "caution": "The crystal's structure or ground state is in some doubt; see the notes after the results.", "values": {"conductivity_W_per_m_K": null}, "structure": {"cell": {"a": 7.436, "b": 7.559, "c": 7.055, "beta": 118.76}, "sites": [["V", "4a", 0, 0, 0], ["Se", "4e", 0, 0.3802, 0.25], ["O", "4e", 0, 0.9546, 0.25], ["O", "8f", 0.0149, 0.2602, 0.4523], ["O", "8f", 0.1955, 0.4832, 0.8413]], "relaxed_in": "r²SCAN", "starting_structure": "a calculated one from the Alexandria database"}, "ground_state": {"method": "r²SCAN", "program": "our DFT code", "energy_above_hull_meV_per_atom": 124, "magnetic_order": "antiferromagnetic"}, "notes_on_the_results": {"notes": ["No conductivity was calculated, since the Boltzmann equation needs every phonon to be real.", "There are imaginary modes at 3 of the 6 wavevectors that were calculated. The lowest calculated mode is 441i cm⁻¹ at Γ. It has 54% of its kinetic energy on V and 45% on O, and moves the atoms mostly along c. O moves furthest. So the crystal, as calculated, would distort at 0 K.", "The remaining notes are on the crystal's structure and ground state.", "Another structure of this formula, one built by analogy with a form of VSO₅, in space group Pnma, lies 27 meV per atom below the crystal.", "Without a U, the gap in r²SCAN of a compound with moments on an open d shell can be several times too narrow."]}, "run_times": {"this_property": ["Our DFT code, r²SCAN single point, 107 runs (spin-polarised): from 64 s (28 atoms, 180 k-points) to 6.6 min (56 atoms, 90 k-points) on 16 vCPUs (Intel Xeon), summing to 5.4 h.", "Our DFT code, PBEsol+U single point, 2 runs (28 atoms, 36 k-points, spin-polarised): 34 to 38 s each on 4 vCPUs (Intel Xeon).", "Our DFT code, PBEsol+U single point (28 atoms, 120 k-points, spin-polarised): 43 s on 16 vCPUs (Intel Xeon).", "Our DFT code, PBEsol+U search for the lowest filling of the orbitals (28 atoms, 8 k-points, spin-polarised, light settings): 1.9 min on 4 vCPUs (Intel Xeon).", "Our DFT code, PBEsol+U relaxation (28 atoms, 36 k-points, spin-polarised, 6 steps): 16 s on 16 vCPUs (Intel Xeon).", "Our DFT code, PBEsol+U single point with band energies, 3 runs (28 atoms, 120 k-points, spin-polarised): from 27 s (bands at 24 k-points) to 89 s (bands at 75 k-points) on 16 vCPUs (Intel Xeon), summing to 2.4 min.", "Our DFT code, PBEsol+U DFPT permittivity and Born charges with their ground state (28 atoms, 72 k-points, further k-points of its own for the field's response, spin-polarised): 2.3 min on 16 vCPUs (Intel Xeon).", "phonopy, phonon spectrum and thermal properties from given force constants (14 atoms): 6 s on 4 vCPUs (AMD EPYC).", "phonopy, phonon density of states from given force constants (14 atoms): 4 s on 4 vCPUs (AMD EPYC).", "Together these used 88 vCPU-hours."]}}